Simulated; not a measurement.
{"formula": "La2AuAs", "space_group": "Cmcm", "property": "Mössbauer parameters", "of": {"nucleus": "197Au"}, "method": {"name": "r²SCAN+rVV10", "program": "dft", "known_error": "Those of linear gold(I) were 11 to 38% too small, and those of square-planar gold(III) up to 1.9 mm/s off, most of all where the measured one is near zero."}, "notes": ["Spin–orbit coupling is left out, which can move the gradients at and beside Au. In our tests it moved some heavy elements' by next to nothing, and Bi's in Bi₂Se₃ by over half.", "The line was fitted to shifts from −1.47 to +2.45 mm/s, so one outside that range may be further off."], "structure": {"cell": {"a": 4.188, "b": 24.567, "c": 4.444}, "sites": [["La", "4c", 0, 0.0668, 0.25], ["La", "4c", 0, 0.3119, 0.25], ["Au", "4c", 0, 0.4584, 0.25], ["As", "4c", 0, 0.1881, 0.25]], "relaxed_in": "r²SCAN+rVV10", "starting_structure": "a calculated one from the Alexandria database"}, "values": {"sites": {"Au": {"isomer_shift_mm_per_s": null, "quadrupole_splitting_mm_per_s": -3.36, "Vzz_1e21_V_per_m2": -29.4, "asymmetry": 0.7, "Vzz_axis": "along b"}}}, "ground_state": {"method": "r²SCAN+rVV10", "program": "dft", "energy_above_hull_meV_per_atom": 44, "magnetic_order": "none"}, "notes_on_the_results": {"notes": ["The parameters are for atoms at rest. Velocities are for the γ ray of 77.3 keV. The splitting has the sign of eQVzz, for the ground level's tabulated quadrupole moment Q of +547 mb (Stone, IAEA, INDC(NDS)-0833, 2021).", "At Au the isomer shift comes out as +6.99 mm/s.", "By Löwdin's projections in the DFT code, Au's d orbitals hold 9.58 electrons, and dxy + dx²−y² − (dxz + dyz)/2 − dz² is −0.03, with z along the axis of Vzz. These counts move charge from anions to cations, so they compare only between sites with like neighbours, and to about 0.03 electron. A positive imbalance makes Vzz more positive, but uneven p orbitals, which aren't counted, often outweigh it.", "The isomer shift is against a source in Pt, from the density at the nucleus by a straight line that is fitted to the measured shifts of 12 sites. It misses those by nearly a fifth of their range, so the shift isn't given as a value."]}, "run_times": {"this_property": ["r²SCAN+rVV10 single point with electric field gradients (8 atoms, 1,760 k-points): 1.9 min on 4 vCPUs (Intel Xeon).", "r²SCAN+rVV10 single point with electric field gradients on a coarser k-mesh as a check (8 atoms, 810 k-points): 47 s on 4 vCPUs (Intel Xeon).", "r²SCAN+rVV10 single point (8 atoms, 495 k-points): 17 s on 16 vCPUs (AMD EPYC).", "Together these used 15 vCPU-minutes."]}}